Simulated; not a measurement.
{"formula": "Nb2Se9", "space_group": "P-1", "property": "point defect", "of": {"defect": "I on Se's site", "site": ["Se", "2i", 0.2303, 0.4265, 0.0884]}, "method": {"name": "r²SCAN+rVV10 supercell at one k-point, searched from several starting structures in PBEsol, corrected for its size, and set against HSE06's band edges", "program": "VASP 6.6.1, with our DFT code for the band edges and the permittivity, and pydefect 0.10.1 for the correction", "known_error": "Twenty donors' levels were 0.15 eV from measured ones on average, but the seven deeper than 0.1 eV were 0.4 off and the worst 1.4; formation energies were 0.5 eV off for Schottky and Frenkel pairs, nearly all in halides, and a like calculation of neutral oxygen vacancies was 0.8 eV off."}, "notes": ["I₂ is taken as no richer than at 1000 K and 1 bar, and all else is at 0 K.", "Only the nearest neighbours are listed, so longer bonds may be left out."], "caution": "Some of these results are doubtful; see the notes after them.", "structure": {"cell": {"a": 8.213, "b": 8.351, "c": 8.464, "alpha": 98.83, "beta": 94.66, "gamma": 91.96}, "sites": [["Nb", "2i", 0.0838, 0.1375, 0.1023], ["Nb", "2i", 0.4109, 0.4022, 0.3626], ["Se", "2i", 0.0515, 0.5936, 0.7793], ["Se", "2i", 0.0759, 0.8405, 0.1747], ["Se", "2i", 0.1089, 0.2878, 0.4146], ["Se", "2i", 0.1666, 0.0258, 0.8104], ["Se", "2i", 0.2303, 0.4265, 0.0884], ["Se", "2i", 0.311, 0.6824, 0.5046], ["Se", "2i", 0.4046, 0.0954, 0.1913], ["Se", "2i", 0.4646, 0.3039, 0.6445], ["Se", "2i", 0.4734, 0.6889, 0.917]], "relaxed_in": "r²SCAN+rVV10", "starting_structure": "a calculated one from the Materials Project"}, "values": {"host_band_gap_eV": 1.48, "stable_charges": [0, -1], "further_charges_may_be_stable": true, "transition_levels": [{"charges": "0/-1", "above_valence_band_eV": null, "below_conduction_band_eV": null}], "formation_energy_with_fermi_level_at_valence_band_top_eV": {"0": null, "-1": 1.91}, "formation_energy_with_fermi_level_in_mid_gap_eV": 1.17, "growth_for_these_energies": {"favours_the_defect": "most", "chemical_potentials_from_elements_at_0_K_eV": {"I": -1.06, "Se": -0.02}, "in_equilibrium_with": ["I₂ gas at 1000 K and 1 bar", "solid NbSe₃ from the Materials Project"]}}, "ground_state": {"method": "r²SCAN+rVV10", "program": "our DFT code", "energy_above_hull_meV_per_atom": 0, "magnetic_order": "none"}, "notes_on_the_results": {"notes": ["Charges from +1 to −1 were calculated, in a supercell of 66 atoms whose images lie 11.9 Å apart. There, at one mean-value k-point, away from Γ, VASP relaxed ten defect structures with PBEsol, and then, with r²SCAN+rVV10, the best at each charge that the defect held. A relaxation stops, often at its first step in the second functional, once it is predicted to gain under 4 meV more in the first or 8 meV in the second, and that gain is counted. One that runs out of steps may have up to 50 meV left. The size correction (after Kumagai and Oba) uses a static permittivity of 7 to 22 by axis. Of three sites it is on the one that is lowest at a charge of +1, by 0.24 and 0.44 eV in PBEsol. Its other charges were started only there, and on another site its levels may differ. Of the nine sites that Se has, only three were calculated.", "Aligned by the mean electrostatic potential, HSE06's valence-band top lies 0.30 eV below r²SCAN+rVV10's, and its conduction-band bottom 0.30 eV above r²SCAN+rVV10's, whose gap is 0.89 eV with the supercell's settings. Unless it is said below, a deep level stays put while those edges move, so its depth changes by that edge's shift.", "The level (0/−1) isn't settled: at a charge of 0, no state was found that holds its hole, but with a calculated band mass of 2 free-electron masses that would be bound too tightly for a hydrogen-like model. It isn't known whether the defect can turn positive.", "At a charge of −1, it has 2 Nb at 2.96 Å and 4 Se at 3.26 to 3.37 Å, where Se had 4 Se at 2.65 to 3.47 Å and 2 Nb at 2.69 Å, and lies 0.3 Å off the site, and one Se atom has moved 0.9 Å away from the defect's site.", "These further numbers aren't settled. With a calculated band mass of 2 free-electron masses, a hydrogen-like model would bind the hole at a charge of 0 by roughly 0.21 eV, though it doesn't hold for so tight an orbit.", "By a count of its electrons it could be a donor, but no run at a positive charge gave a state that is counted. r²SCAN's valence band lies above HSE06's, and may cover a donor level. So any level near that band may be wrong, and a positive charge may be stable.", "These numbers aren't settled, and are only for information. With the Fermi level at the valence-band top, the formation energy came out at 1.70 eV or less at a charge of 0. A bound isn't a run's energy, but that of the next charge with a weakly bound carrier added.", "The remaining notes are on the crystal's structure and ground state.", "At its size, the gap in r²SCAN+rVV10 is typically 20 to 40% too narrow, by our tests, and can be under half the real one."]}, "run_times": {"this_property": ["Our DFT code, r²SCAN single point, 2 runs (22 atoms): 9 s (3×3×3 k-mesh) and 18 s (80 k-points) on 16 vCPUs (AMD EPYC).", "Our DFT code, r²SCAN single point with band energies, 4 runs (22 atoms): from 10 s (36 k-points, bands at 4 k-points) to 52 s (48 k-points, bands at 151 k-points) on 16 vCPUs (AMD EPYC), summing to 1.9 min.", "Our DFT code, HSE06 single point with band energies (22 atoms, 24 k-points, bands at 3 k-points): 6.0 min on 32 vCPUs (AMD EPYC).", "Our DFT code, r²SCAN DFPT Γ-point phonons, permittivity and Born charges with their ground state (22 atoms, 48 k-points, further k-points of its own for the field's response): 6.9 min on 16 vCPUs (AMD EPYC).", "pydefect, finite-size charge corrections, 9 runs: 2 s each on 4 vCPUs (AMD EPYC), summing to 18 s.", "Its runs, timed or not, include those on the perfect crystal, and any on an element, but not those behind its hull of competing phases."]}}